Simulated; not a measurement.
{"formula": "BiICl2", "space_group": "C2/m", "property": "electric field gradients and quadrupole couplings", "method": {"name": "r²SCAN+rVV10", "program": "dft", "known_error": "In our tests on 74 crystals, 83 quadrupole couplings of various elements lay typically 10% from the measured ones, and within 25% four times in five, though small ones can be far off."}, "notes": ["The gradients are for atoms at rest. Vzz is the tensor's principal value of largest size. A coupling is the size of eQVzz/h, for the isotope's tabulated quadrupole moment Q (Stone, IAEA, INDC(NDS)-0833, 2021, and for Bi arXiv:2503.19488). The gradients are calculated with harder PAW data than usual, which can change the gradients at elements other than Bi by about a tenth.", "Spin–orbit coupling is left out, which can move the gradients at and beside Bi and I. In our tests it moved some heavy elements' by next to nothing, and Bi's in Bi₂Se₃ by over half.", "The remaining notes are on the crystal's structure and ground state.", "Without spin–orbit coupling, the gap in r²SCAN+rVV10 of a compound of Pb, Bi or Po can be far wider than the real one, as it is in PbTe and Bi₂Te₃.", "With spin–orbit coupling a gap in r²SCAN+rVV10 is usually too narrow, so it needn't be nearer the real one than the gap without."], "values": {"sites": {"Bi": {"Vzz_1e21_V_per_m2": 13.4, "asymmetry": 0.1, "Vzz_axis": "towards a neighbouring Cl", "isotope": "209Bi", "quadrupole_coupling_size_MHz": 137, "highest_NQR_line_MHz": 22.8}, "I": {"Vzz_1e21_V_per_m2": -39.4, "asymmetry": 0.14, "isotope": "127I", "quadrupole_coupling_size_MHz": 656, "highest_NQR_line_MHz": 196}, "Cl": {"Vzz_1e21_V_per_m2": -10.3, "asymmetry": 0.29, "isotope": "35Cl", "quadrupole_coupling_size_MHz": 20.3, "highest_NQR_line_MHz": 10.3}}}, "structure": {"cell": {"a": 6.782, "b": 13.076, "c": 6.478, "beta": 101.18}, "sites": [["Bi", "4g", 0, 0.1644, 0], ["I", "4i", 0.229, 0, 0.2879], ["Cl", "8j", 0.2154, 0.3156, 0.2414]], "relaxed_in": "r²SCAN+rVV10", "starting_structure": "a calculated one, made by putting other elements into a structure from the Materials Project or the Crystallography Open Database and relaxing it with the learned potential PET-OMat"}, "ground_state": {"method": "r²SCAN+rVV10", "program": "dft", "energy_above_hull_meV_per_atom": 24, "magnetic_order": "none"}, "notes_on_the_results": {"notes": ["By Löwdin's projections, Bi's p orbital along the axis of Vzz holds 0.61 electrons, and the two across it 0.68 each on average. These counts move charge from anions to cations, so they compare only between sites with like neighbours, and to about 0.03 electron. In our tests an imbalance of under 0.2 electron followed the gradient poorly."]}, "run_times": {"this_property": ["r²SCAN+rVV10 single point with electric field gradients (8 atoms, 135 k-points, 800 eV cutoff): 73 s on 4 vCPUs (Intel Xeon).", "r²SCAN+rVV10 single point (8 atoms, 135 k-points): 40 s on 4 vCPUs (Intel Xeon).", "Together these used 7.5 vCPU-minutes."]}}